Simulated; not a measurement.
{"formula": "RbAg2BiBr6", "space_group": "R3", "property": "band gap", "method": {"name": "HSE06, without phonons or spin–orbit coupling, but for the values that name the coupling", "program": "dft", "known_error": "In our tests on 56 compounds of Tl, Pb or Bi, HSE06 without spin–orbit coupling missed the measured gap by 0.5 eV on average, and was usually too wide."}, "notes": ["HSE06's band edges were sought on its k-mesh, at points where the ground state's bands lie at or near their edges, and where its own levels pointed to a narrower gap. So a place that symmetry doesn't fix is usually taken from those bands, and is only rough.", "The change that spin–orbit coupling makes to the gap is from HSE06 made self-consistent with it.", "In our tests on 16 gaps under 4 eV, HSE06 with the coupling was 0.2 eV narrower than measured on average, and it can be 1 eV narrower in an ionic crystal.", "Coordinates of k are in the reciprocal axes of the conventional cell."], "values": {"band_gap_eV": 3.15, "gap_type": "indirect, but nearly direct", "valence_top_at": "zone-boundary point k = (0, 0.5, 1)", "conduction_bottom_at": "Γ", "least_direct_gap_eV": 3.18, "least_direct_gap_at": "near k = (0, 0, 0.25)", "band_gap_with_spin_orbit_eV": 2.39, "least_direct_gap_with_spin_orbit_eV": 2.41}, "structure": {"cell": {"a": 7.425, "c": 20.031}, "sites": [["Rb", "3a", 0, 0, 0], ["Ag", "3a", 0, 0, 0.1981], ["Ag", "3a", 0, 0, 0.7232], ["Bi", "3a", 0, 0, 0.5318], ["Br", "9b", 0.0034, 0.3466, 0.4597], ["Br", "9b", 0.0991, 0.7606, 0.2889]], "relaxed_in": "r²SCAN+rVV10", "starting_structure": "a calculated one from the Alexandria database"}, "ground_state": {"method": "r²SCAN+rVV10", "program": "dft", "energy_above_hull_meV_per_atom": 35, "band_gap_eV": 2.35, "band_gap_with_spin_orbit_eV": 1.68, "magnetic_order": "none"}, "run_times": {"this_property": ["HSE06 single point with band energies, 2 runs (10 atoms): 11 s (16 k-points, bands at 3 k-points) and 15 s (3×3×3 k-mesh, bands at 5 k-points) on 16 vCPUs (AMD EPYC).", "HSE06+SOC single point with band energies (10 atoms, 16 k-points, bands at 3 k-points): 86 s on 16 vCPUs (AMD EPYC).", "Together these used 30 vCPU-minutes."]}}